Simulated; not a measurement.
{"formula": "La2Ag2Ga", "space_group": "C2/m", "property": "orbital make-up of the electronic states", "method": {"name": "r²SCAN, with Löwdin's projections of the states", "program": "our DFT code", "known_error": "In our tests on 61 crystals, our DFT code and VASP agreed within 0.05 eV on a centre and 1 point on a share nine times in ten, but another choice of orbitals often changes a share by 10 to 60% of itself, and typically moves a centre by 0.1 eV, or by 0.3 for an early metal's d and 0.7 for a metal's p."}, "notes": ["Our DFT code projects the states on free atoms' orbitals, made orthogonal by Löwdin's method, and our own script averages over energy, so counts and shares are approximate.", "A shell's centre is the mean energy of the middle 80% of its filled states, over all its element's atoms, and its marks are the means around their 10% and 90% points. Its count includes its share of the bonds, so a formally empty shell has one too.", "Energies are from the Fermi level, and states are counted down to −12 eV, or −17 for La 5d, Ga 4s and Ga 4p. A shell may have gaps between its marks, so its centre is a mean and needn't be a level. Weight in a distant band can pull a mark far out, and the centre too.", "Densities of states are of both spins, and are converged to about 5%, except beside narrow peaks and in dips. Those at the Fermi level are averaged over about 0.1 eV, so beside a steep edge they take in its tail.", "The rest of the states lies in shells that aren't named, such as most elements' outer s, or in no orbital, as between the atoms. Most metals' empty p shells aren't projected on, so their neighbours' counts and shares take in part of that weight.", "The d shell of La is wide enough to take in part of the neighbours' states, so its weight in the filled states and at the Fermi level can be too high.", "The f shell of La is empty in the free atom, so its count is mixed in from other states, and its weight in the filled states and at the Fermi level depends much on the projection."], "values": {"filled_shells": {"La 5d": {"electrons_per_atom": 2.2, "centre_eV": -1.72, "lower_mark_eV": -5.4, "upper_mark_eV": -0.2}, "La 4f": {"electrons_per_atom": 0.1, "centre_eV": -1.39, "lower_mark_eV": -5.2, "upper_mark_eV": -0.1}, "Ag 4d": {"electrons_per_atom": 9.7, "centre_eV": -5.13, "lower_mark_eV": -5.6, "upper_mark_eV": -4.5}, "Ga 4s": {"electrons_per_atom": 1.3, "centre_eV": -6.18, "lower_mark_eV": -7.3, "upper_mark_eV": -2.4}, "Ga 4p": {"electrons_per_atom": 2.4, "centre_eV": -1.71, "lower_mark_eV": -4.8, "upper_mark_eV": -0.2}}, "states_at_the_fermi_level_per_eV_per_atom": 0.87, "mean_states_per_eV_per_atom_in_ranges_from_the_fermi_level": {"−1.5 to 0 eV": 0.68, "−0.3 to 0 eV": 1.0, "0 to 0.3 eV": 0.87, "0 to 1.5 eV": 0.89}, "shares_at_the_fermi_level_percent": {"La 5d": 53, "Ga 4p": 24, "La 4f": 6, "Ag 4d": 3, "Ga 4s": 1, "the rest": 12}, "states_at_the_fermi_level_per_eV_per_atom_of_its_element": {"La 5d": 1.16, "La 4f": 0.13, "Ag 4d": 0.071, "Ga 4s": 0.029, "Ga 4p": 1.05}}, "structure": {"cell": {"a": 11.11, "b": 4.584, "c": 11.407, "beta": 116.22}, "sites": [["La", "4i", 0.0321, 0, 0.3505], ["La", "4i", 0.1996, 0, 0.1147], ["Ag", "4i", 0.3559, 0, 0.4337], ["Ag", "4i", 0.4904, 0, 0.1189], ["Ga", "4i", 0.2694, 0, 0.6626]], "relaxed_in": "r²SCAN", "starting_structure": "a calculated one from the Alexandria database"}, "ground_state": {"method": "r²SCAN", "program": "our DFT code", "energy_above_hull_meV_per_atom": 64, "magnetic_order": "none"}, "notes_on_the_results": {"notes": ["Within 1.5 eV of the Fermi level the density of states, per eV and atom and averaged over about 0.1 eV, is highest (1.22) at +0.75 eV. Within 1.5 eV of the Fermi level it is lowest (0.29) at the lower end of that range."]}, "run_times": {"this_property": ["Our DFT code, r²SCAN single point with density of states (10 atoms, 9×9×9 k-mesh, 16×16×16 k-mesh for the density of states): 4.1 min on 16 vCPUs (Intel Xeon)."]}}